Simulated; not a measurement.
{"formula": "WMo2Cr", "space_group": "P4/mmm", "property": "electric field gradients and quadrupole couplings", "method": {"name": "r²SCAN", "program": "dft", "known_error": "In our tests on 74 crystals, none a known magnet or with a U, 83 quadrupole couplings lay typically 10% from the measured ones, but small ones can be far off, and in four salts with nearly degenerate d orbitals Fe's Mössbauer splittings were mostly 1.6 to 3 times too large."}, "notes": ["The gradients are for atoms at rest. Vzz is the tensor's principal value of largest size. A coupling is the size of eQVzz/h, for the isotope's tabulated quadrupole moment Q (Stone, IAEA, INDC(NDS)-0833, 2021).", "Spin–orbit coupling is left out, which can move the gradients at and beside W. In our tests it moved some heavy elements' by next to nothing, and Bi's in Bi₂Se₃ by over half.", "We haven't compared a gradient at W with measurement, so the known error doesn't cover it.", "The gradients are those of the magnetic state, whose order, uneven filling of the orbitals or slight distortion can give a site a gradient or an asymmetry that the structure's symmetry forbids. Where it makes a site's atoms differ, the largest is given. An NQR line leaves out the hyperfine field of that order, which would split it.", "The remaining notes are on the crystal's structure and ground state.", "r²SCAN puts the magnetic metals Cr, Fe and Co too low in energy beside many of their compounds, so one that has been made can seem unstable, most of all where that element is among its competing phases.", "r²SCAN can give a metal moments that are too large, or that the real one lacks, and can choose the wrong order."], "caution": "Some of these results are doubtful; see the notes after them.", "values": {"sites": {"W": {"Vzz_1e21_V_per_m2": 2.57, "asymmetry": 0.0}, "Mo": {"Vzz_1e21_V_per_m2": 0.3, "asymmetry": 0.0, "isotope": "95Mo", "quadrupole_coupling_size_MHz": 0.159, "highest_NQR_line_MHz": 0.048}, "Cr": {"Vzz_1e21_V_per_m2": -0.89, "asymmetry": 0.0, "Vzz_axis": "along c", "isotope": "53Cr", "quadrupole_coupling_size_MHz": 3.24, "highest_NQR_line_MHz": 1.62}}}, "structure": {"cell": {"a": 3.096, "c": 6.171}, "sites": [["W", "1a", 0, 0, 0], ["Mo", "2h", 0.5, 0.5, 0.2581], ["Cr", "1b", 0, 0, 0.5]], "relaxed_in": "r²SCAN", "starting_structure": "a calculated one from the Alexandria database"}, "ground_state": {"method": "r²SCAN", "program": "dft", "energy_above_hull_meV_per_atom": 128, "magnetic_order": "ferromagnetic"}, "notes_on_the_results": {"notes": ["By Löwdin's projections, Cr's d orbitals hold 5.14 electrons, and dxy + dx²−y² − (dxz + dyz)/2 − dz² is −0.02, with z along the axis of Vzz. These counts move charge from anions to cations, so they compare only between sites with like neighbours, and to about 0.03 electron. A positive imbalance makes Vzz more positive, but uneven p orbitals, which aren't counted, often outweigh it.", "At W and Mo, a coarser mesh of k-points may change the gradient by up to a quarter, or by 0.04 × 10²¹ V/m² where it is small."]}, "run_times": {"this_property": ["r²SCAN single point with electric field gradients, 2 runs (4 atoms, spin-polarised): 28 s (6,498 k-points) and 2.5 min (16,848 k-points) on 16 vCPUs.", "r²SCAN single point (4 atoms, 3,584 k-points, spin-polarised): 3.0 min on 4 vCPUs (Intel Xeon).", "Together these used 60 vCPU-minutes."]}}